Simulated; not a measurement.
{"formula": "SrHgGeSe4", "space_group": "Ama2", "property": "band gap", "method": {"name": "HSE06, without phonons or spin–orbit coupling, but for the values that name the coupling", "program": "dft", "known_error": "In our tests on 150 semiconductors to which it gave 1 to 4 eV, HSE06 missed the measured gap by 0.3 eV on average, and was up to about 1 eV too narrow in ionic ones."}, "notes": ["The change that spin–orbit coupling makes to the gap is from HSE06 made self-consistent with it.", "Coordinates of k are in the reciprocal axes of the conventional cell."], "values": {"band_gap_eV": 1.98, "gap_type": "direct", "valence_top_at": "zone-boundary point k = (0, 1, 0)", "conduction_bottom_at": "zone-boundary point k = (0, 1, 0)", "least_direct_gap_eV": 1.98, "band_gap_with_spin_orbit_eV": 1.94, "least_direct_gap_with_spin_orbit_eV": 1.94}, "structure": {"cell": {"a": 10.827, "b": 10.739, "c": 6.687}, "sites": [["Sr", "4a", 0, 0, 0], ["Hg", "4b", 0.25, 0.1675, 0.4406], ["Ge", "4b", 0.25, 0.2821, 0.9834], ["Se", "4b", 0.25, 0.0896, 0.8022], ["Se", "4b", 0.25, 0.4357, 0.7379], ["Se", "8c", 0.0755, 0.2709, 0.1973]], "relaxed_in": "r²SCAN+rVV10", "starting_structure": "a measured one from the Crystallography Open Database"}, "measured": ["The measured optical gap is 2.42 eV, at an unstated temperature, taken here to be of the form with space group Ama2 (quoted by Wang et al., Inorganic Chemistry Frontiers, 2023).", "A measured optical gap includes the effect of vibrations, which usually narrow it, by as much as 1 eV in the widest gaps. The exciton's binding lowers it too, and only some calculations include that. It can lie above a calculated one where the gap is indirect or forbidden, or where it is read from a Tauc plot, which depends on the kind of transition that is assumed."], "ground_state": {"method": "r²SCAN+rVV10", "program": "dft", "energy_above_hull_meV_per_atom": 0, "band_gap_eV": 1.44, "band_gap_with_spin_orbit_eV": 1.4, "magnetic_order": "none"}, "run_times": {"this_property": ["HSE06 single point with band energies (14 atoms, 63 k-points, bands at 5 k-points): 2.3 min on 16 vCPUs (AMD EPYC).", "HSE06 single point (14 atoms, 16 k-points): 38 s on 16 vCPUs (AMD EPYC).", "HSE06+SOC single point (14 atoms, 16 k-points): 3.1 min on 16 vCPUs (AMD EPYC).", "Together these used 97 vCPU-minutes."]}}